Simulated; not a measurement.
{"material": "amorphous Ta₂Zr₂O₉ on 4H-SiC", "family": "amorphous insulators on GaN and silicon carbide", "design": {"channel": "4H-SiC", "host": "Zr", "guest": "Ta", "share": 0.5, "nitrogen": 0}, "what": "one cell of amorphous Ta₂Zr₂O₉", "formula": "Ta16Zr16O72", "method": "Quenched from the melt with the learned potential PET-MAD, which also gave the vibrations, and relaxed with its cell in r²SCAN (our DFT code). The gap with vibrations is from one snapshot, so its difference from the gap at rest is noisy. A gap is at Γ. It passes over one filled level for every 20 anions, and up to as many empty ones that are spread over fewer than ten atoms. The optical permittivity is from r²SCAN in VASP.", "check_against_measurements": {"summary": "Barriers for holes were compared with 18 photoemission values from three groups, mostly of simple oxides on GaN. A change of insulator within one group's values was 0.63 eV off, against 1.03 eV for predicting no change, but among the metal oxides alone it was hardly better than predicting no change. Barriers for electrons failed the same check (1.6 eV off, no better than no change), and oxynitrides, the interface's own dipole and the other properties are unchecked.", "properties": {"barrier for holes": {"bar": "missed, with an error in a change of 0.63 eV, where 0.5 was allowed and predicting no change gives 1.03", "least_change_taken_as_resolved": "0.65 eV"}}, "failed": {"barrier for electrons": "an error in a change of 1.63 eV, against a bar of 0.50 and 1.60 for predicting no change"}}, "known_limit": "Against 12 measured cases on GaN and SiC, ten of this method's conduction edges were within about 0.8 eV, as often high as low. MgO's was about 3 eV too low, and that of an oxide of Al and Ti 1.5 eV too high. So a change in the barrier for electrons between insulators was no better than predicting none.", "caveats": ["By our own rule, a cell is partly crystallised if its cations' strongest Bragg peak is over half a perfect crystal's. Glassy ones have 0.15 to 0.4 of it, and some lie between.", "The hybrid's gaps of these glasses can miss those of real films by about 2 eV either way. Silica's is 9.9 eV against a measured 8.9 (Afanas'ev and Stesmans, 2000), and MgO's barriers on GaN are 2.3 eV for holes and 0.1 for electrons, against a measured 1.2 and 2.8 (Supardan and colleagues, 2019)."], "quench_ps": 13.8, "partly_crystallised": false, "density_g_cm3": 6.383, "optical_permittivity_zz": 4.323, "gap_ev": {"r2scan": 4.218, "hse06": 5.298, "dielectric_dependent_pbe0": 5.892, "dielectric_dependent_pbe0_with_vibrations": 5.636}, "cations": {"Ta": {"anions_around": 6.0, "median_bond_angstrom": 1.988}, "Zr": {"anions_around": 6.25, "median_bond_angstrom": 2.123}}, "largest_force_left_ev_angstrom": 0.044, "structure_from_learned_potential": {"lattice_angstrom": [[11.268, 0.0, 0.0], [0.0, 11.268, 0.0], [0.0, 0.0, 11.268]], "sites_fractional": [["O", 0.1481, 0.4943, 0.5641], ["O", 0.6293, 0.0937, 0.3221], ["Zr", 0.4605, 0.7574, 0.4843], ["O", 0.7343, 0.3284, 0.9167], ["Ta", 0.1279, 0.7971, 0.5543], ["O", 0.7668, 0.9733, 0.1403], ["O", 0.6427, 0.6854, 0.432], ["O", 0.0525, 0.6027, 0.1164], ["O", 0.9175, 0.7779, 0.5702], ["O", 0.9364, 0.9177, 0.7621], ["O", 0.6063, 0.3609, 0.1131], ["O", 0.7095, 0.8557, 0.594], ["Zr", 0.4671, 0.0461, 0.3765], ["O", 0.0027, 0.035, 0.9783], ["O", 0.9669, 0.0864, 0.2048], ["Zr", 0.921, 0.8995, 0.0758], ["Ta", 0.9621, 0.6439, 0.9785], ["O", 0.483, 0.7888, 0.7252], ["Zr", 0.4936, 0.5887, 0.7604], ["O", 0.0004, 0.25, 0.8974], ["Zr", 0.423, 0.77, 0.1826], ["O", 0.3338, 0.1646, 0.7222], ["Ta", 0.8307, 0.8054, 0.7231], ["Ta", 0.3668, 0.499, 0.306], ["O", 0.0284, 0.8055, 0.946], ["Zr", 0.1396, 0.6885, 0.2466], ["O", 0.1958, 0.2681, 0.3079], ["O", 0.1784, 0.3087, 0.0584], ["O", 0.7943, 0.2177, 0.3972], ["O", 0.5817, 0.6767, 0.1816], ["O", 0.145, 0.9872, 0.4452], ["O", 0.1201, 0.5619, 0.9047], ["O", 0.9245, 0.2426, 0.6136], ["Ta", 0.3028, 0.2196, 0.1869], ["O", 0.1767, 0.1053, 0.1299], ["O", 0.6755, 0.5974, 0.6822], ["Zr", 0.4898, 0.2375, 0.6359], ["Ta", 0.5862, 0.9364, 0.6894], ["O", 0.5156, 0.2304, 0.8298], ["O", 0.9636, 0.4424, 0.7388], ["O", 0.3008, 0.6196, 0.1417], ["Ta", 0.6901, 0.5994, 0.2789], ["Ta", 0.8002, 0.0775, 0.2633], ["O", 0.848, 0.7354, 0.0548], ["Ta", 0.3839, 0.122, 0.8794], ["O", 0.8686, 0.6643, 0.8111], ["O", 0.5427, 0.4779, 0.3259], ["Ta", 0.85, 0.3341, 0.4962], ["O", 0.0991, 0.6932, 0.6793], ["O", 0.6043, 0.0975, 0.6602], ["O", 0.9865, 0.3902, 0.4178], ["O", 0.3998, 0.2013, 0.0301], ["Zr", 0.5359, 0.3613, 0.9507], ["Zr", 0.2408, 0.4829, 0.0275], ["O", 0.2852, 0.7733, 0.5248], ["O", 0.4749, 0.6048, 0.5695], ["O", 0.1852, 0.5205, 0.3187], ["O", 0.0979, 0.1177, 0.7347], ["O", 0.3104, 0.5789, 0.7401], ["Zr", 0.1049, 0.9448, 0.8393], ["O", 0.3216, 0.0576, 0.2713], ["O", 0.0754, 0.7374, 0.405], ["O", 0.0321, 0.8516, 0.2012], ["Zr", 0.2118, 0.0941, 0.5868], ["Ta", 0.0408, 0.2804, 0.7378], ["O", 0.9439, 0.3091, 0.1135], ["O", 0.4759, 0.9843, 0.8349], ["O", 0.3383, 0.4085, 0.4387], ["O", 0.1819, 0.3669, 0.7647], ["O", 0.2431, 0.8203, 0.8593], ["Zr", 0.1481, 0.9818, 0.2671], ["O", 0.8681, 0.4986, 0.9663], ["Ta", 0.044, 0.1928, 0.0518], ["Ta", 0.1563, 0.3859, 0.4382], ["O", 0.4792, 0.8704, 0.3215], ["Ta", 0.1567, 0.5361, 0.7311], ["O", 0.3769, 0.4436, 0.9329], ["Ta", 0.401, 0.8239, 0.8864], ["O", 0.2492, 0.833, 0.2334], ["O", 0.823, 0.6982, 0.2971], ["O", 0.6117, 0.5058, 0.876], ["Zr", 0.8015, 0.8008, 0.4396], ["O", 0.4214, 0.8798, 0.0438], ["O", 0.3901, 0.6623, 0.3428], ["Zr", 0.6184, 0.2921, 0.302], ["O", 0.5056, 0.4124, 0.6772], ["O", 0.3801, 0.1337, 0.5117], ["O", 0.7737, 0.4947, 0.1778], ["O", 0.1473, 0.2563, 0.5528], ["O", 0.3489, 0.397, 0.1709], ["O", 0.8331, 0.961, 0.3822], ["O", 0.4981, 0.9296, 0.5365], ["Ta", 0.7885, 0.3664, 0.0711], ["O", 0.1659, 0.9281, 0.6622], ["O", 0.7456, 0.4592, 0.4082], ["Zr", 0.7832, 0.4868, 0.7896], ["O", 0.7514, 0.3948, 0.6287], ["O", 0.7014, 0.8809, 0.8076], ["O", 0.5761, 0.3011, 0.4849], ["O", 0.4547, 0.226, 0.2779], ["O", 0.4479, 0.6729, 0.9216], ["O", 0.2406, 0.0487, 0.91], ["Zr", 0.6092, 0.4859, 0.5364], ["O", 0.7543, 0.2274, 0.1806]]}, "structure_after_r2scan": {"lattice_angstrom": [[11.073, -0.164, 0.215], [-0.164, 11.151, 0.225], [0.215, 0.225, 11.614]], "sites_fractional": [["O", 0.1388, 0.4874, 0.5528], ["O", 0.619, 0.1006, 0.3136], ["Zr", 0.4572, 0.7582, 0.5056], ["O", 0.7295, 0.3313, 0.9109], ["Ta", 0.1219, 0.7978, 0.5522], ["O", 0.7912, 0.9766, 0.1417], ["O", 0.636, 0.6762, 0.4398], ["O", 0.092, 0.6046, 0.1004], ["O", 0.9259, 0.8112, 0.567], ["O", 0.9467, 0.8979, 0.7684], ["O", 0.6036, 0.3617, 0.095], ["O", 0.7013, 0.8497, 0.6034], ["Zr", 0.4498, 0.0629, 0.3539], ["O", 0.0026, 0.0308, 0.9771], ["O", 0.973, 0.062, 0.2785], ["Zr", 0.9249, 0.8857, 0.0733], ["Ta", 0.9848, 0.6409, 0.9702], ["O", 0.505, 0.7761, 0.8093], ["Zr", 0.4497, 0.5965, 0.7985], ["O", 0.9792, 0.2374, 0.8612], ["Zr", 0.4386, 0.7702, 0.2219], ["O", 0.3401, 0.1344, 0.7045], ["Ta", 0.8296, 0.7908, 0.7212], ["Ta", 0.3746, 0.4927, 0.3056], ["O", 0.0527, 0.8005, 0.9398], ["Zr", 0.1442, 0.6909, 0.2511], ["O", 0.1855, 0.2706, 0.2959], ["O", 0.1846, 0.3292, 0.044], ["O", 0.8044, 0.2256, 0.3637], ["O", 0.5981, 0.6798, 0.2032], ["O", 0.1636, 0.9753, 0.4474], ["O", 0.1181, 0.5447, 0.8916], ["O", 0.8945, 0.2339, 0.6049], ["Ta", 0.2867, 0.2343, 0.1729], ["O", 0.1533, 0.1164, 0.1253], ["O", 0.7562, 0.6246, 0.6643], ["Zr", 0.5005, 0.2353, 0.6175], ["Ta", 0.5907, 0.9372, 0.7084], ["O", 0.4954, 0.239, 0.8095], ["O", 0.9619, 0.4386, 0.7274], ["O", 0.323, 0.6279, 0.1673], ["Ta", 0.7032, 0.5871, 0.2897], ["Ta", 0.8056, 0.0746, 0.2707], ["O", 0.8676, 0.7154, 0.064], ["Ta", 0.3684, 0.1222, 0.8684], ["O", 0.8832, 0.6624, 0.828], ["O", 0.5473, 0.4639, 0.3121], ["Ta", 0.8095, 0.3231, 0.4939], ["O", 0.0828, 0.6802, 0.6689], ["O", 0.6162, 0.0949, 0.6607], ["O", 0.9655, 0.3846, 0.4278], ["O", 0.399, 0.2042, 0.0113], ["Zr", 0.5364, 0.3515, 0.9379], ["Zr", 0.2524, 0.5161, 0.0321], ["O", 0.2794, 0.7507, 0.529], ["O", 0.5084, 0.6441, 0.6302], ["O", 0.1795, 0.5188, 0.3167], ["O", 0.0802, 0.1028, 0.7088], ["O", 0.2974, 0.5696, 0.7225], ["Zr", 0.0971, 0.9625, 0.833], ["O", 0.3135, 0.0633, 0.2436], ["O", 0.0758, 0.7434, 0.4036], ["O", 0.0456, 0.8499, 0.1887], ["Zr", 0.217, 0.0845, 0.5795], ["Ta", 0.0268, 0.2655, 0.7062], ["O", 0.9429, 0.281, 0.0785], ["O", 0.4895, 0.9933, 0.8518], ["O", 0.3271, 0.3958, 0.4292], ["O", 0.1723, 0.3512, 0.7359], ["O", 0.2747, 0.9432, 0.9011], ["Zr", 0.141, 0.9846, 0.2706], ["O", 0.8733, 0.4927, 0.9729], ["Ta", 0.0682, 0.2027, 0.0001], ["Ta", 0.1359, 0.3848, 0.4303], ["O", 0.4772, 0.8796, 0.3555], ["Ta", 0.1383, 0.5211, 0.7173], ["O", 0.3909, 0.4608, 0.9264], ["Ta", 0.4035, 0.8385, 0.9267], ["O", 0.2596, 0.8323, 0.2489], ["O", 0.8329, 0.6941, 0.3096], ["O", 0.6049, 0.5057, 0.8342], ["Zr", 0.7954, 0.7912, 0.4516], ["O", 0.4654, 0.8605, 0.0685], ["O", 0.4048, 0.6469, 0.3675], ["Zr", 0.6222, 0.2896, 0.2781], ["O", 0.4924, 0.4092, 0.6337], ["O", 0.3897, 0.1367, 0.4964], ["O", 0.7699, 0.4599, 0.1993], ["O", 0.1359, 0.2424, 0.5385], ["O", 0.3443, 0.4097, 0.1605], ["O", 0.7751, 0.9462, 0.3822], ["O", 0.4665, 0.9022, 0.6061], ["Ta", 0.7895, 0.358, 0.0624], ["O", 0.1777, 0.9161, 0.6661], ["O", 0.7488, 0.4819, 0.4322], ["Zr", 0.798, 0.489, 0.7926], ["O", 0.7398, 0.3945, 0.6456], ["O", 0.7167, 0.875, 0.8108], ["O", 0.6222, 0.2825, 0.4775], ["O", 0.4462, 0.2362, 0.2603], ["O", 0.3332, 0.6815, 0.9371], ["O", 0.1985, 0.1463, 0.8914], ["Zr", 0.6303, 0.5207, 0.5731], ["O", 0.7454, 0.2123, 0.1617]]}, "run_times": ["r²SCAN and HSE06 on the channel's crystal in our DFT code (8 atoms): 8 s on 16 vCPUs (Intel Xeon).", "melt, quench and vibrations of the glass with PET-MAD, 6 runs (104 atoms): 978 to 2,252 s each on 4 vCPUs (AMD EPYC, Intel Xeon).", "r²SCAN relaxation of the glass in our DFT code, 6 runs (104 atoms): 138 to 628 s each on 16 vCPUs (AMD EPYC, Intel Xeon).", "levels of the glass in our DFT code, once with HSE06 and twice with dielectric-dependent PBE0, 6 runs (104 atoms): 210 to 450 s each on 16 vCPUs (AMD EPYC).", "melt and quench of the insulator on the channel with PET-MAD, 10 runs (271 atoms): 586 to 1,545 s each on 16 vCPUs (AMD EPYC, Intel Xeon).", "r²SCAN relaxation of the stack in our DFT code, 10 runs (367 atoms): 159 to 639 s each on 16 vCPUs (AMD EPYC, Intel Xeon)."]}